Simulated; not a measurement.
{"formula": "Tl2PmYSe4", "space_group": "P2/m", "property": "electric field gradients and quadrupole couplings", "method": {"name": "r²SCAN+rVV10", "program": "our DFT code", "known_error": "In our tests on 74 crystals, 83 quadrupole couplings of various elements lay typically 10% from the measured ones, and within 25% four times in five, though small ones can be far off."}, "notes": ["The gradients are for atoms at rest. Vzz is the tensor's principal value of largest size. A site's number counts its element's sites in the structure's order.", "Spin–orbit coupling is left out, which can move the gradients at and beside Tl. In our tests it moved some heavy elements' by next to nothing, and Bi's in Bi₂Se₃ by over half.", "We haven't compared a gradient at Tl1 and Tl2 with measurement, so the known error doesn't cover it.", "The remaining notes are on the crystal's structure and ground state.", "Pm is calculated as trivalent, with its 4f electrons held in the core, so their moment and levels are left out. Its PAW file is pslibrary's, regenerated with an added f projector that was set by agreement with VASP.", "The gap in r²SCAN+rVV10 is typically 20 to 30% too narrow, by our tests.", "The ground state's values with spin–orbit coupling are our DFT code's without it, plus the changes that VASP finds in r²SCAN, since our DFT code can't add it with our PAW files that hold 4f electrons in the core."], "structure": {"cell": {"a": 7.265, "b": 4.193, "c": 8.055, "beta": 107.48}, "sites": [["Tl", "1a", 0, 0, 0], ["Tl", "1e", 0.5, 0.5, 0], ["Pm", "1f", 0, 0.5, 0.5], ["Y", "1g", 0.5, 0, 0.5], ["Se", "2m", 0.2425, 0, 0.7105], ["Se", "2n", 0.2696, 0.5, 0.2922]], "relaxed_in": "r²SCAN+rVV10", "starting_structure": "a calculated one from the Alexandria database"}, "values": {"sites": {"Tl1": {"Vzz_1e21_V_per_m2": -5.4, "asymmetry": 0.03}, "Tl2": {"Vzz_1e21_V_per_m2": -5.96, "asymmetry": 0.05}, "Pm": {"Vzz_1e21_V_per_m2": null}, "Y": {"Vzz_1e21_V_per_m2": 0.78, "asymmetry": 0.33}, "Se1": {"Vzz_1e21_V_per_m2": 2.83, "asymmetry": 0.5, "Vzz_axis": "at 44° to its shortest bond (to Y)"}, "Se2": {"Vzz_1e21_V_per_m2": 2.26, "asymmetry": 0.79, "Vzz_axis": "at 52° to its shortest bond (to Y)"}}}, "ground_state": {"method": "r²SCAN+rVV10", "program": "our DFT code", "energy_above_hull_meV_per_atom": 3, "magnetic_order_without_4f_moments": "none"}, "notes_on_the_results": {"notes": ["In 10²¹ V/m², Vzz comes out as +2.24 (asymmetry 0.49) at Pm. That isn't given as a value, since the 4f electrons are frozen as a round shell, which leaves out their own gradient.", "By Löwdin's projections, Se1's p orbital along the axis of Vzz holds 1.54 electrons, and the two across it 1.58 each on average; Se2's p orbital along the axis of Vzz holds 1.55 electrons, and the two across it 1.58 each on average. These counts move charge from anions to cations, so they compare only between sites with like neighbours, and to about 0.03 electron. In our tests an imbalance of under 0.2 electron followed the gradient poorly."]}, "run_times": {"this_property": ["Our DFT code, r²SCAN+rVV10 single point with electric field gradients (8 atoms, 168 k-points): 36 s on 4 vCPUs (Intel Xeon).", "Our DFT code, r²SCAN+rVV10 single point (8 atoms, 168 k-points): 46 s on 4 vCPUs (Intel Xeon).", "Together these used 5.5 vCPU-minutes."]}}